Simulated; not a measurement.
{"formula": "Bi6O8F", "space_group": "R-3", "property": "orbital make-up of the electronic states", "method": {"name": "r²SCAN, with Löwdin's projections of the states", "program": "our DFT code", "known_error": "In our tests on 61 crystals, our DFT code and VASP agreed within 0.05 eV on a centre and 1 point on a share nine times in ten, but another choice of orbitals often changes a share by 10 to 60% of itself, and typically moves a centre by 0.1 eV, or by 0.3 for an early metal's d and 0.7 for a metal's p."}, "notes": ["Our DFT code projects the states on free atoms' orbitals, made orthogonal by Löwdin's method, and our own script averages over energy, so counts and shares are approximate.", "A shell's centre is the mean energy of the middle 80% of its filled states, over all its element's atoms, and its marks are the means around their 10% and 90% points. Its count includes its share of the bonds, so a formally empty shell has one too.", "What a shell has below the lowest energy that is counted, as in the 2s bands of N, O and F, is left out, so its count can be short.", "Energies are from the Fermi level, and states are counted down to −12 eV, or −17 for Bi 6s. A shell may have gaps between its marks, so its centre is a mean and needn't be a level. Weight in a distant band can pull a mark far out, and the centre too.", "Densities of states are of both spins, and are converged to about 5%, except beside narrow peaks and in dips. Those at the Fermi level are averaged over about 0.1 eV, so beside a steep edge they take in its tail.", "The rest of the states lies in shells that aren't named, such as most elements' outer s, or in no orbital, as between the atoms.", "These states are calculated without spin–orbit coupling, which would split Bi 6p."], "structure": {"cell": {"a": 6.967, "c": 18.243}, "sites": [["Bi", "18f", 0.004, 0.3037, 0.5809], ["O", "6c", 0, 0, 0.3698], ["O", "18f", -0.0019, 0.3157, 0.4582], ["F", "3a", 0, 0, 0]], "relaxed_in": "r²SCAN", "starting_structure": "a calculated one from the Alexandria database"}, "values": {"filled_shells": {"Bi 6s": {"electrons_per_atom": 1.8, "centre_eV": -11.37, "lower_mark_eV": -13.1, "upper_mark_eV": -4.3}, "Bi 6p": {"electrons_per_atom": 1.5, "centre_eV": -6.07, "lower_mark_eV": -7.8, "upper_mark_eV": -2.4}, "O 2p": {"electrons_per_atom": 4.7, "centre_eV": -5.29, "lower_mark_eV": -7.5, "upper_mark_eV": -3.7}, "F 2p": {"electrons_per_atom": 5.6, "centre_eV": -5.9, "lower_mark_eV": -7.0, "upper_mark_eV": -4.6}}, "states_at_the_fermi_level_per_eV_per_atom": 0.24, "mean_states_per_eV_per_atom_in_ranges_from_the_fermi_level": {"−1.5 to 0 eV": 0.045, "−0.3 to 0 eV": 0.16, "0 to 0.3 eV": 0.35, "0 to 1.5 eV": 0.35}, "shares_at_the_fermi_level_percent": {"Bi 6p": 71, "O 2p": 9, "Bi 6s": 4, "F 2p": 1, "the rest": 14}, "states_at_the_fermi_level_per_eV_per_atom_of_its_element": {"Bi 6s": 0.024, "Bi 6p": 0.43, "O 2p": 0.041, "F 2p": 0.044}}, "ground_state": {"method": "r²SCAN", "program": "our DFT code", "energy_above_hull_meV_per_atom": 112, "magnetic_order": "none"}, "notes_on_the_results": {"notes": ["Within 1.5 eV of the Fermi level the density of states, per eV and atom and averaged over about 0.1 eV, is highest (0.56) at the upper end of that range. Unaveraged, it is under 0.002, as in a gap or a very light band, from about −3.18 to −0.63 eV.", "The remaining notes are on the crystal's structure and ground state.", "The ground state's Fermi level lies about 0.6 eV above a gap of about 2.6 eV, with 1 electron between them for every 15 atoms.", "Spin–orbit coupling takes the ground state's density of states at the Fermi level from 0.24 to 0.36 per eV per atom."]}, "run_times": {"this_property": ["Our DFT code, r²SCAN single point with density of states (15 atoms, 6×6×6 k-mesh, 12×12×12 k-mesh for the density of states): 47 s on 16 vCPUs (Intel Xeon)."]}}